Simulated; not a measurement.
{"formula": "Sr2CaAl2P4", "space_group": "C2/m", "property": "refractive index and optical absorption", "method": {"name": "r²SCAN by independent particles, moved to HSE06's gap, without excitons, local fields, phonons or spin–orbit coupling", "program": "dft", "known_error": "In our tests on 54 crystals with direct gaps over 1.2 eV, it missed the refractive index measured below the gap by 3% on average, while Abbe numbers were about a quarter too high, and absorption near the edge was often only half the measured."}, "notes": ["The onsets share the error of HSE06's gap. In our tests on 150 semiconductors to which it gave 1 to 4 eV, HSE06 missed the measured gap by 0.3 eV on average, and was up to about 1 eV too narrow in ionic ones.", "Coordinates of k are in the reciprocal axes of the conventional cell."], "caution": "Some of these results are doubtful; see the notes after them.", "values": {"refractive_index_at_long_wavelengths": 2.85, "electronic_permittivity": 8.13, "refractive_index_at_589_nm": 3.21, "refractive_index_at_589_nm_by_polarisation": {"along b": 3.09, "at 29° from a": 3.12, "at 49° from c": 3.41}, "birefringence_at_long_wavelengths": 0.153, "birefringence_at_589_nm": 0.318, "abbe_number": null, "onset_of_direct_absorption_at_1_per_μm_eV": 1.51, "onset_above_band_gap_eV": 0.49, "onset_of_direct_absorption_at_10_per_μm_eV": 2.61, "direct_absorption_at_589_nm_per_μm": 1.9, "efficiency_of_an_ideal_solar_cell_0.5_μm_thick_by_direct_absorption_percent": 19.2}, "structure": {"cell": {"a": 15.344, "b": 3.957, "c": 7.379, "beta": 110.17}, "sites": [["Sr", "4i", 0.1214, 0, 0.5407], ["Ca", "2a", 0, 0, 0], ["Al", "4i", 0.3286, 0, 0.0207], ["P", "4i", 0.2135, 0, 0.1871], ["P", "4i", 0.4729, 0, 0.2561]], "relaxed_in": "r²SCAN", "starting_structure": "a calculated one from the Alexandria database"}, "ground_state": {"method": "r²SCAN", "program": "dft", "energy_above_hull_meV_per_atom": 49, "magnetic_order": "none"}, "notes_on_the_results": {"notes": ["Every transition is moved up by 0.31 eV, which makes the least direct gap 1.12 eV, as in HSE06. The band gap in HSE06 is 1.02 eV, and without phonons nothing is absorbed between the two.", "The transition across r²SCAN's least direct gap, at the zone-boundary point k = (1, 0, 0), is weak: its Kane energy 2|p|²/m is 0.26 eV, as a mean over polarisations. The first transition at that point whose mean Kane energy is 1 eV or more lies 2.02 eV higher.", "Direct absorption that is under 1 per μm, but can still matter in a thick piece, begins at the least direct gap of 1.12 eV.", "Some polarisation reaches 1 per μm at 1.18 eV, and at 2.33 eV all of them do, a spread of 1.15 eV. The first polarisation lies at 3° from c and the last along a, 70° apart. In between, the strongest absorption falls back to 1.6 per μm, at 1.81 eV.", "Up to 8 eV, the mean ε₂, smoothed, has a peak of 14 at 4.5 eV.", "Light of 589 nm lies above the direct gap, so the index there is the real part of a complex one, which we haven't tested and which can change fast with the wavelength. The mean index rises by 0.4601 from 656 to 486 nm, for an Abbe number of 4.8, which doesn't count, since the crystal absorbs at or near those wavelengths.", "Sunlight (AM1.5G) offers 47.3 mA/cm² above the band gap of 1.02 eV, of which a film 500 nm thick on a mirror, with no reflection at its front, absorbs 29.2 by direct transitions. With only the radiative loss of a perfect absorber with that gap, a film's efficiency would be 19.2%.", "The remaining notes are on the crystal's structure and ground state.", "At its size, the gap in r²SCAN is typically 20 to 40% too narrow, by our tests, and can be under half the real one."]}, "run_times": {"this_property": ["HSE06 single point with band energies (9 atoms, 80 k-points, bands at 3 k-points): 19 s on 16 vCPUs (AMD EPYC).", "r²SCAN single point with independent-particle optics, 2 runs (9 atoms, 160 k-points): 17 s (1 k-point for the optics, 29 empty bands) and 5.6 min (55 empty bands) on 4 vCPUs (AMD EPYC).", "Together these used 29 vCPU-minutes."]}}